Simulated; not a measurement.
{"formula": "TlPuTiCl6", "space_group": "C2/c", "property": "refractive index and optical absorption", "method": {"name": "r²SCAN+U+rVV10 by independent particles, moved to HSE06's gap, without excitons, local fields, phonons or spin–orbit coupling", "program": "dft", "known_error": "We have no test on magnets, and in our tests on 54 other crystals with direct gaps over 1.2 eV, it missed the refractive index measured below the gap by 3% on average."}, "notes": ["Spin–orbit coupling, which is left out, splits a partly filled f shell, and may change the gap and this spectrum markedly.", "HSE06 can hold up moments and open a false gap in a compound that is really a metal, as many with one d electron or a mixed valence are.", "The onsets share the error of HSE06's gap. We have no test on such magnets, and in our tests on four magnetic dioxides of actinides HSE06 missed the measured gap by 0.3 eV on average.", "The remaining notes are on the crystal's structure and ground state.", "A partly filled 5f shell has several states in r²SCAN, and a calculation can end in one that is up to 0.1 eV per atom above the lowest, with another gap and another ranking of the magnetic orders.", "r²SCAN puts the filled 5f levels of plutonium too high and the empty ones too low, so the real gap may be much wider than r²SCAN's, as it was by 1.5 to 2 eV in our tests of three dioxides.", "r²SCAN+U+rVV10 can choose the wrong magnetic order, or give one to a crystal that really has none.", "With a U, an order of the d orbitals can distort a crystal far more than it really does."], "caution": "Some of these results are doubtful; see the notes after them.", "structure": {"cell": {"a": 6.991, "b": 11.616, "c": 13.448, "beta": 90.73}, "sites": [["Tl", "4a", 0, 0, 0], ["Pu", "4e", 0, 0.3334, 0.25], ["Ti", "4e", 0, 0.6638, 0.25], ["Cl", "8f", 0.1282, 0.4904, 0.8666], ["Cl", "8f", 0.1728, 0.1859, 0.8572], ["Cl", "8f", 0.2091, 0.1786, 0.362]], "relaxed_in": "r²SCAN+U+rVV10 (U = 1.4 eV on Ti)", "starting_structure": "a calculated one from the Alexandria database"}, "values": {"refractive_index_at_long_wavelengths": 1.93, "electronic_permittivity": 3.71, "refractive_index_at_589_nm": 1.58, "refractive_index_at_589_nm_by_polarisation": {"along b": 1.1, "at 5° from a": 1.71, "nearly perpendicular to the ab plane": 1.84}, "birefringence_at_long_wavelengths": 0.235, "birefringence_at_589_nm": 0.739, "abbe_number": null, "onset_of_direct_absorption_at_1_per_μm_eV": 1.66, "onset_above_band_gap_eV": 0.0, "onset_of_direct_absorption_at_10_per_μm_eV": 1.68, "direct_absorption_at_589_nm_per_μm": 1.2, "efficiency_of_an_ideal_solar_cell_0.5_μm_thick_by_direct_absorption_percent": 16.1}, "ground_state": {"method": "r²SCAN+U+rVV10", "program": "dft", "energy_above_hull_meV_per_atom": 62, "magnetic_order": "ferromagnetic", "kind_of_order_is_decided_in_this_method": false}, "notes_on_the_results": {"notes": ["Every transition is moved up by 0.91 eV, which makes the least direct gap 1.66 eV, as in HSE06. That is also its band gap.", "The transition across r²SCAN+U+rVV10's least direct gap, at Γ, is weak: its Kane energy 2|p|²/m is 0.10 eV, as a mean over polarisations. Several states lie at each end, and the Kane energy is summed over those at one end. No transition at that point up to 3.0 eV higher has a mean Kane energy of 1 eV. But absorption is strong just above that gap, so the transition across the least direct gap doesn't describe the edge.", "Some polarisation reaches 1 per μm at 1.66 eV, and at 1.77 eV all of them do, a spread of 0.11 eV. The first polarisation lies along b and the last along c, 90° apart.", "Up to 9 eV, the mean ε₂, smoothed by 0.1 eV, has 5 peaks, of which the lowest in energy and the most prominent are 3.4 at 1.7 eV, 0.96 at 4.3 eV, 0.92 at 5.2 eV and 5.1 at 7.7 eV.", "Light of 589 nm lies above the direct gap, so the index there is the real part of a complex one, which we haven't tested and which can change fast with the wavelength. The mean index rises by 0.6562 from 656 to 486 nm, for an Abbe number of 0.9, which doesn't count, since the crystal absorbs at or near those wavelengths.", "Sunlight (AM1.5G) offers 23.6 mA/cm² above the band gap of 1.66 eV, of which a film 500 nm thick on a mirror, with no reflection at its front, absorbs 13.0. With only the radiative loss of a perfect absorber with that gap, a film's efficiency would be 16.1%. That is as uncertain as the absorption near the edge.", "The shift exceeds the gap that it corrects, so the strength of the absorption near the edge is uncertain. Where that absorption is strong, the index is uncertain too, even at long wavelengths. In a magnet one shift for all transitions is crude, and those within an ion's own shell, which colour many such crystals, are missing. With Tl and Pu, spin–orbit coupling could lower the edge by anything from almost nothing to about 1.2 eV, and no value from this spectrum is corrected for that. If p, d or f levels of Tl and Pu form a band edge, spin–orbit coupling mixes them, which can brighten a weak or forbidden transition, though not one that parity forbids, and can shrink the spread between polarisations. r²SCAN+U+rVV10 misplaces the f levels of Pu, so the transitions from or to them are unreliable.", "The remaining notes are on the crystal's structure and ground state.", "The crystal's relaxation began in space group P-31c with 18 atoms in the primitive cell, and didn't keep that symmetry.", "The ground state's moments on plutonium are the spins alone, without the orbital moments that spin–orbit coupling brings. The real moments on plutonium, and their order, may be quite different, or they may vanish.", "The magnetic order is undecided, since the lowest states are too close to rank with confidence."]}, "run_times": {"this_property": ["HSE06 single point with band energies (18 atoms, 18 k-points, bands at 4 k-points, spin-polarised): 15 min on 16 vCPUs (Intel Xeon).", "HSE06 single point with band energies (18 atoms, 18 k-points, bands at 4 k-points, spin-polarised): 14 min on 32 vCPUs (Intel Xeon).", "PBEsol+U single point, 2 runs (18 atoms, 9 k-points, spin-polarised): 39 to 58 s each on 4 vCPUs (Intel Xeon).", "PBEsol+U search for the lowest filling of the orbitals (18 atoms, 9 k-points, spin-polarised, light settings): 6.5 min on 4 vCPUs (Intel Xeon).", "r²SCAN+U+rVV10 single point with independent-particle optics, 2 runs (18 atoms, 96 k-points, spin-polarised): 2.7 min (1 k-point for the optics, 63 empty bands) and 30 min (130 empty bands, k·p interpolation between the k-points) on 16 vCPUs (Intel Xeon).", "Together these used 21 vCPU-hours."]}}